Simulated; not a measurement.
{"formula": "NiPdF6", "space_group": "R-3", "property": "orbital make-up of the electronic states", "method": {"name": "r²SCAN+U (U = 2.4 eV on Ni), with Löwdin's projections of the states", "program": "our DFT code", "known_error": "In our tests on eleven compounds of Cr to Ni, VASP's U, which acts on other orbitals than our DFT code's, gave the d states 1 to 9 points more of the valence edge, in one made the lowest empty state another band's, and moved the d states' centre up by up to 0.4 eV and the anion's p down by up to 0.6 in the five where those were compared, while another choice of orbitals often changes a share by 10 to 60% of itself."}, "notes": ["Our DFT code projects the states on free atoms' orbitals, made orthogonal by Löwdin's method, and our own script averages over energy, so counts and shares are approximate.", "A shell's centre is the mean energy of the middle 80% of its filled states, over all its element's atoms, and its marks are the means around their 10% and 90% points. Its count includes its share of the bonds, so a formally empty shell has one too.", "What a shell has below the lowest energy that is counted, as in the 2s bands of N, O and F, is left out, so its count can be short.", "Energies are from the valence-band top, and states are counted down to −12 eV. A shell may have gaps between its marks, so its centre is a mean and needn't be a level. Weight in a distant band can pull a mark far out, and the centre too.", "The U lowers the filled states of the shell that it acts on and raises the empty ones, so these figures depend on its size.", "The shares of the highest filled and the lowest empty state are means over any states that are degenerate with them. Those within 0.3 eV can differ, since a flatter band nearby can outweigh that state.", "The rest of the states lies in shells that aren't named, such as most elements' outer s, or in no orbital, as between the atoms. Most metals' empty p shells aren't projected on, so their neighbours' counts and shares take in part of that weight.", "The remaining notes are on the crystal's structure and ground state.", "In our tests on five chlorides and bromides, the gap in r²SCAN with a U was up to 1.5 eV too narrow. We have tested no fluoride, whose gap may be several eV too narrow.", "r²SCAN+U can choose the wrong magnetic order, or give one to a crystal that really has none."], "values": {"filled_shells": {"Ni 3d": {"electrons_per_atom": 8.1, "centre_eV": -1.82, "lower_mark_eV": -4.7, "upper_mark_eV": -0.3}, "Pd 4d": {"electrons_per_atom": 7.6, "centre_eV": -3.37, "lower_mark_eV": -6.3, "upper_mark_eV": -0.3}, "F 2p": {"electrons_per_atom": 5.6, "centre_eV": -2.97, "lower_mark_eV": -5.5, "upper_mark_eV": -0.7}}, "shares_within_0.3_eV_of_the_valence_band_top_percent": {"F 2p": 48, "Pd 4d": 26, "Ni 3d": 25, "the rest": 1}, "shares_within_0.3_eV_of_the_conduction_band_bottom_percent": {"Pd 4d": 50, "F 2p": 41, "Ni 3d": 3, "the rest": 6}, "shares_of_the_highest_filled_state_percent": {"F 2p": 58, "Pd 4d": 32, "Ni 3d": 9, "the rest": 1}, "shares_of_the_lowest_empty_state_percent": {"Pd 4d": 51, "F 2p": 40, "the rest": 8}, "other_spins_edge_below_the_valence_band_top_eV": 0.02, "other_spins_edge_above_the_conduction_band_bottom_eV": 0.07, "top_and_bottom_have_opposite_spins": false}, "structure": {"cell": {"a": 4.897, "c": 13.542}, "sites": [["Ni", "3a", 0, 0, 0], ["Pd", "3b", 0, 0, 0.5], ["F", "18f", -0.0077, 0.3449, 0.751]], "relaxed_in": "r²SCAN+U (U = 2.4 eV on Ni)", "starting_structure": "a calculated one from the Materials Cloud three-dimensional crystals database, as copied in the data set Massive Atomic Diversity"}, "ground_state": {"method": "r²SCAN+U", "program": "our DFT code", "energy_above_hull_meV_per_atom": 0, "magnetic_order": "ferromagnetic"}, "run_times": {"this_property": ["Our DFT code, r²SCAN+U single point with density of states (8 atoms, 6×6×6 k-mesh, 14×14×14 k-mesh for the density of states, spin-polarised): 14 s on 16 vCPUs (AMD EPYC)."]}}